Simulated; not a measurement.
{"formula": "Eu3S2F4", "space_group": "I4/mmm", "property": "a calculation that gave no result", "of": {"calculation": "the vibrations' shifts with pressure"}, "method": {"name": "the vibrations' shifts with pressure, for the crystal as relaxed in r²SCAN", "program": "dft"}, "notes": ["Those differ slightly, which adds to the error of any difference between the runs, and can by itself fail a check.", "The remaining notes are on the crystal's structure and ground state.", "r²SCAN can make the volume of a compound of divalent Eu 5% too small.", "r²SCAN can choose the wrong magnetic order in a metal."], "caution": "The crystal's structure or ground state is in some doubt; see the notes after the results.", "structure": {"cell": {"a": 3.972, "c": 19.502}, "sites": [["Eu", "2a", 0, 0, 0], ["Eu", "4e", 0, 0, 0.3416], ["S", "4e", 0, 0, 0.1941], ["F", "8g", 0, 0.5, 0.0683]], "relaxed_in": "r²SCAN", "starting_structure": "a calculated one from the Materials Project"}, "ground_state": {"method": "r²SCAN", "program": "dft", "energy_above_hull_meV_per_atom": 13, "magnetic_order": "ferromagnetic", "kind_of_order_is_decided_in_this_method": false}, "notes_on_the_results": {"notes": ["The force constants of the relaxed, squeezed and stretched cells couldn't all be had. The electrons, or their response, did not reach self-consistency.", "The remaining notes are on the crystal's structure and ground state.", "Its Eu has a moment of about 6 μB, which marks it as trivalent, or nearly so. The real trivalent ion has no moment in its ground state, since its orbital moment, which is left out here, cancels its spin. r²SCAN also puts its one empty majority-spin 4f level at or just above the Fermi level, which closes any real gap or makes it far too narrow.", "The magnetic order is undecided, since the lowest states are too close to rank with confidence.", "r²SCAN puts europium's filled 4f states too high, which often closes a gap, and then makes its magnetic order unreliable. In that functional the crystal's electrons nearly fill whole bands, so the real one may well be a semiconductor."]}, "run_times": {"this_calculation": ["r²SCAN relaxation in a fixed cell, 4 runs (9 atoms, 675 k-points, spin-polarised): from 78 s (3 steps) to 1.8 min (5 steps) on 16 vCPUs (AMD EPYC), summing to 5.9 min.", "r²SCAN relaxation in a fixed cell (9 atoms, 675 k-points, spin-polarised, 4 steps): 30 s on 16 vCPUs (AMD EPYC).", "r²SCAN finite-difference Γ-point phonons with their ground state, with its SCF unconverged, 2 runs (9 atoms, 675 k-points, spin-polarised): 6.3 to 15 min each on 16 vCPUs.", "Together these used 7.3 vCPU-hours."]}}